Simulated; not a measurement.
{"formula": "Cu5ZnGaAl2", "space_group": "Cmc2_1", "property": "plasma frequency and Fermi velocity", "method": {"name": "r²SCAN", "program": "The DFT code and BoltzTraP2 26.3.1", "known_error": "In our tests on 28 metals, its plasma frequencies missed the measured ones by 13% in the median and were mostly too high, most of all in the magnets Fe and FeSn, at 1.7 and 2.6 times the measured."}, "notes": ["BoltzTraP2 interpolated the bands from 1020 irreducible k-points. The sums over the Fermi surface are at 300 K, without spin–orbit coupling. The plasma frequency is Drude's, unscreened. All electrons are taken to have one mean free path λ, which isn't calculated. Correlations that make electrons heavier are left out."], "structure": {"cell": {"a": 4.112, "b": 12.645, "c": 9.329}, "sites": [["Cu", "4a", 0, 0.019, -0.0018], ["Cu", "4a", 0, 0.0839, 0.2392], ["Cu", "4a", 0, 0.1683, 0.5081], ["Cu", "4a", 0, 0.2223, 1], ["Cu", "4a", 0, 0.439, 0.1403], ["Zn", "4a", 0, 0.1093, 0.7695], ["Ga", "4a", 0, 0.2711, 0.2866], ["Al", "4a", 0, 0.3677, 0.5832], ["Al", "4a", 0, 0.4288, 0.8808]], "relaxed_in": "r²SCAN", "starting_structure": "a calculated one from the Alexandria database"}, "values": {"plasma_frequency_eV": 5.75, "rms_fermi_velocity_1e5_m_per_s": 7.72, "resistivity_times_mean_free_path_1e-16_ohm_m2": 12.4, "lowest_plasma_frequency_eV": 4.68, "highest_plasma_frequency_eV": 6.32, "resistivity_times_mean_free_path_along_best_axis_1e-16_ohm_m2": 10.5, "resistivity_times_mean_free_path_along_worst_axis_1e-16_ohm_m2": 17.6}, "ground_state": {"method": "r²SCAN", "program": "dft", "energy_above_hull_meV_per_atom": 111, "magnetic_order": "none"}, "notes_on_the_results": {"notes": ["The plasma frequency is 6.32 eV along a, 6.10 along c and 4.68 along b, with a root mean square of 5.75. On their own k-mesh, these sums have 0.29 states per eV and atom at the Fermi level.", "The resistivity times λ is 10.5 × 10⁻¹⁶ Ω m² along a, 11.0 along c and 17.6 along b, with a harmonic mean of 12.4."]}, "run_times": {"this_property": ["r²SCAN single point with band energies, 8 runs (18 atoms, 240 k-points): from 29 s (bands at 66 k-points) to 2.0 min (bands at 510 k-points) on 16 vCPUs, summing to 10 min.", "BoltzTraP2, band interpolation and Boltzmann transport, 4 runs (18 atoms): from 8 s (8 bands, 66 irreducible k-points) to 16 s (9 bands, 1,020 irreducible k-points) on 4 vCPUs (Intel Xeon), summing to 45 s.", "Together these used 2.8 vCPU-hours."]}}